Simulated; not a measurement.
{"formula": "Rh4PdPt8", "space_group": "C2/m", "property": "plasma frequency and Fermi velocity", "method": {"name": "r²SCAN", "program": "The DFT code and BoltzTraP2 26.3.1", "known_error": "In our tests on 28 metals, its plasma frequencies missed the measured ones by 13% in the median and were mostly too high, most of all in the magnets Fe and FeSn, at 1.7 and 2.6 times the measured."}, "notes": ["The sums over the Fermi surface are at 300 K, without spin–orbit coupling. The plasma frequency is Drude's, unscreened. All electrons are taken to have one mean free path λ, which isn't calculated. Correlations that make electrons heavier are left out.", "These are the figures of the magnetic order that is given, and can change much with that order.", "The remaining notes are on the crystal's structure and ground state.", "The magnetic orders were compared without spin–orbit coupling, which is strong on Rh, and can change which is lowest.", "r²SCAN can give a metal moments that are too large, or that the real one lacks, and can choose the wrong order."], "caution": "Some of these results are doubtful; see the notes after them.", "values": {"plasma_frequency_eV": 5.51, "rms_fermi_velocity_1e5_m_per_s": 3.67, "resistivity_times_mean_free_path_1e-16_ohm_m2": 7.0, "lowest_plasma_frequency_eV": 5.03, "highest_plasma_frequency_eV": 5.78, "resistivity_times_mean_free_path_along_best_axis_1e-16_ohm_m2": 6.38, "resistivity_times_mean_free_path_along_worst_axis_1e-16_ohm_m2": 7.98, "spin_polarisation_of_current_percent": 0}, "structure": {"cell": {"a": 8.751, "b": 3.893, "c": 11.383, "beta": 94.56}, "sites": [["Rh", "4i", 0.1537, 0, 0.5371], ["Rh", "4i", 0.3847, 0, 0.8454], ["Pd", "2a", 0, 0, 0], ["Pt", "4i", 0.0779, 0, 0.7692], ["Pt", "4i", 0.2305, 0, 0.3098], ["Pt", "4i", 0.3072, 0, 0.0765], ["Pt", "4i", 0.4602, 0, 0.6144]], "relaxed_in": "r²SCAN", "starting_structure": "a calculated one from the Alexandria database"}, "ground_state": {"method": "r²SCAN", "program": "dft", "energy_above_hull_meV_per_atom": 7, "magnetic_order": "ferromagnetic"}, "notes_on_the_results": {"notes": ["The plasma frequency is 5.78 eV along b, 5.71 at 6° from [101] and 5.03 at 21° from [10−1], with a root mean square of 5.51.", "The resistivity times λ is 6.38 × 10⁻¹⁶ Ω m² along b, 6.82 along [101] and 7.98 at 15° from [10−1], with a harmonic mean of 7.00.", "The mean plasma frequency is 3.89 eV for the majority spin and 3.91 eV for the minority spin, which add in squares. In these sums the two spins have 0.73 and 0.56 states per eV and atom, with root-mean-square velocities of 3.45 and 3.94 × 10⁵ m/s. With one relaxation time, the current's spin polarisation is 0%.", "These figures aren't quite converged: between the two densest k-meshes that were used, the lowest, the middle and the highest plasma frequency differ by 0.14, 0.20 and 0.20 eV, and their root mean square by 3%.", "A check of the slopes at some points suggests that the interpolation makes the plasma frequency about 6% too low."]}, "run_times": {"this_property": ["r²SCAN single point with band energies, 77 runs (13 atoms, 640 k-points, spin-polarised): from 37 s (bands at 111 k-points) to 3.3 min (bands at 321 k-points) on 16 vCPUs, summing to 1.7 h.", "BoltzTraP2, band interpolation and Boltzmann transport, 4 runs (13 atoms, 31 bands): from 16 s (111 irreducible k-points) to 48 s (2,225 irreducible k-points) on 4 vCPUs (AMD EPYC), summing to 1.7 min.", "BoltzTraP2, band interpolation and Boltzmann transport, 2 runs (13 atoms, 32 bands): 2.1 min (6,298 irreducible k-points) and 8.8 min (12,842 irreducible k-points) on 32 vCPUs (Intel Xeon).", "Together these used 33 vCPU-hours."]}}